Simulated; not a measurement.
{"formula": "Sc3NiRu2Sn3", "space_group": "P-62m", "property": "relaxed structure and formation energy", "method": {"name": "r²SCAN", "program": "dft", "known_error": "On alloys and other crystals with few anions or none in our tests, it missed measured formation enthalpies by 0.05 eV per atom and volumes by 1.5% on average. Its competing phases and elements may have used any of our builds. Put on one zero, their energies agreed within 0.13 meV per atom in nine of ten, but about one magnetic run in fifty ended in another state."}, "notes": ["A learned potential took the relaxation's first steps, and DFT finished it. No distortion of lower symmetry was looked for, except any that an order of spins or orbitals brings, so the crystal may be unstable against one.", "The values with spin–orbit coupling rest on a further run, with no atom moved. All the others leave it out.", "The hull is built from a list of measured and predicted phases of these elements, in the same method. Most of those were relaxed by a learned potential and then loosely by DFT, which in a few left the potential's cell as it was.", "In our tests the cohesive energies of 22 transition metals missed by 0.4 eV per atom on average, and a compound carries its elements' errors in proportion.", "The states at the Fermi level are averaged over about 0.1 eV.", "Our list of phases has no other structure of this formula, so none was compared.", "r²SCAN puts grey tin, the reference for Sn, about 0.1 eV per atom too far below white tin, the metal (against the real difference in Mehl et al., arXiv:2010.07168). So a metal's formation energy can be about 0.1 eV too high for each Sn atom, as our fit to measured intermetallics also finds, with a wide scatter. That changes its energy above the hull only where elemental Sn is a competing phase."], "structure": {"cell": {"a": 7.441, "c": 3.404}, "sites": [["Sc", "3f", 0.3956, 0, 0], ["Ni", "1a", 0, 0, 0], ["Ru", "2d", "1/3", "2/3", 0.5], ["Sn", "3g", 0.7332, 0, 0.5]], "relaxed_in": "r²SCAN", "before_relaxation": {"source": "a calculated one from the Alexandria database", "space_group": "P-62m", "cell": {"a": 7.485, "c": 3.439}, "sites": [["Sc", "3f", 0.3957, 0, 0], ["Ni", "1a", 0, 0, 0], ["Ru", "2d", "1/3", "2/3", 0.5], ["Sn", "3g", 0.7326, 0, 0.5]]}}, "values": {"formation_energy_eV_per_atom": -0.6, "energy_above_hull_meV_per_atom": 53, "cohesive_energy_eV_per_atom": 4.95, "band_gap_eV": 0.0, "states_at_fermi_level_per_eV_per_atom": 0.7, "unenhanced_sommerfeld_coefficient_mJ_per_K2_per_mol_of_atoms": 1.64, "density_g_per_cm3": 7.65, "volume_Å3_per_atom": 18.14, "magnetic_order": "none", "formation_energy_with_spin_orbit_eV_per_atom": -0.6, "band_gap_with_spin_orbit_eV": 0.0, "states_at_fermi_level_with_spin_orbit_per_eV_per_atom": 0.69, "dimensions_of_bonding": 3, "is_polar": false, "nearest_neighbours_Å": {"Ni–Sn": 2.61, "Ru–Sn": 2.76, "Sc–Ru": 2.85}, "neighbours": {"Sc": "4 Ru at 2.85 Å, 1 Ni at 2.94 Å, 6 Sn (2 at 3.03 and 4 at 3.11 Å) and 2 Sc at 3.40 Å", "Ni": "6 Sn at 2.61 Å and 3 Sc at 2.94 Å", "Ru": "3 Sn at 2.76 Å, 6 Sc at 2.85 Å and 2 Ru at 3.40 Å", "Sn": "2 Ni at 2.61 Å, 2 Ru at 2.76 Å and 6 Sc (2 at 3.03 and 4 at 3.11 Å)"}, "shortest_distances_of_other_pairs_Å": {"Ni–Ni": 3.4, "Sn–Sn": 3.4}, "lowest_mixture_of_other_formulas": [{"formula": "ScRuSn", "space_group": "I4/mmm", "share_of_atoms": 0.667, "formation_energy_eV_per_atom": -0.657, "structure_is_from": "OQMD"}, {"formula": "ScNiSn", "space_group": "Pnma", "share_of_atoms": 0.333, "formation_energy_eV_per_atom": -0.647, "structure_is_from": "the Materials Project"}], "energy_above_that_mixture_meV_per_atom": 53}, "notes_on_the_results": {"notes": ["The formation energy is relative to hcp Sc (ferromagnetic in r²SCAN, unlike the real metal; the moments lower that metal by about 40 meV per Sc atom), ferromagnetic fcc Ni, hcp Ru and grey Sn.", "No lower state came from starting with parallel or opposed spins. The first, coarse run had moments, which died in the relaxation."]}, "run_times": {"relaxation_and_ground_state": ["The learned potential PET-OMat, first guess at the structure, which DFT may not use (9 atoms): 7 s on 4 vCPUs (Intel Xeon).", "r²SCAN single point, 14 runs: from 10 s (9 atoms, 275 k-points, light settings) to 44 s (18 atoms, 150 k-points, spin-polarised, light settings) on 4 vCPUs (AMD EPYC), summing to 4.8 min.", "r²SCAN single point, 3 runs (18 atoms, spin-polarised, light settings): from 12 s (150 k-points) to 30 s (198 k-points) on 16 vCPUs (AMD EPYC), summing to 54 s.", "r²SCAN relaxation, 3 runs (9 atoms): from 13 s (735 k-points, 5 steps) to 18 s (275 k-points, spin-polarised, 6 steps) on 16 vCPUs, summing to 45 s.", "r²SCAN single point with band energies (9 atoms, 324 k-points, bands at 140 k-points): 24 s on 16 vCPUs (Intel Xeon).", "r²SCAN single point with density of states (9 atoms, 144 k-points, 1,152-point k-mesh for the density of states): 17 s on 4 vCPUs (AMD EPYC).", "r²SCAN+SOC single point with density of states (9 atoms, 144 k-points, 1,152-point k-mesh for the density of states): 13 s on 16 vCPUs (AMD EPYC).", "Together these used 57 vCPU-minutes."]}}